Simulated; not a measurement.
{"formula": "Ca3Ga9Al2", "space_group": "Immm", "property": "Bader charges", "method": {"name": "r²SCAN, with Bader's analysis of the density", "program": "our DFT code", "known_error": "In our tests on over 100 crystals, our DFT code's and VASP's mean charges of an element differed by 0.01 e in the median, and by about 0.3 e at most, in perchlorates, where our DFT code's match a calculation with all the electrons."}, "notes": ["Sites are numbered by element in the order of the structure's list, and are given only where an element's atoms differ by 0.05 e or more.", "A Bader charge is not an oxidation state: in a salt it's usually smaller, and in an alloy it also counts how the atoms share the space.", "Our own script averages the atoms' charges, and gives any maximum of the density on a bond between two like atoms of a non-metal or metalloid to those atoms.", "Electrons between the atoms, as in an electride, count as an atom's unless the density has a maximum there."], "values": {"mean_charges_e": {"Ca": 1.34, "Ga": -0.58, "Al": 0.62}, "charges_of_unlike_sites_e": {"Ga1": -0.44, "Ga2": -0.52, "Ga3": -0.68}, "mean_basin_volumes_Å3": {"Ca": 14.0, "Ga": 22.1, "Al": 15.7}}, "structure": {"cell": {"a": 4.215, "b": 10.045, "c": 12.875}, "sites": [["Ca", "2a", 0, 0, 0], ["Ca", "4i", 0, 0, 0.3139], ["Ga", "2d", 0.5, 0, 0.5], ["Ga", "8l", 0, 0.276, 0.1443], ["Ga", "8l", 0, 0.3736, 0.3377], ["Al", "4h", 0, 0.2134, 0.5]], "relaxed_in": "r²SCAN", "starting_structure": "a calculated one from the Alexandria database"}, "ground_state": {"method": "r²SCAN", "program": "our DFT code", "energy_above_hull_meV_per_atom": 53, "magnetic_order": "none"}, "run_times": {"this_property": ["Our DFT code, r²SCAN single point with Bader charges (14 atoms, 324 k-points): 13 s on 16 vCPUs (AMD EPYC)."]}}